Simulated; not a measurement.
{"formula": "LaIrCuIn5", "space_group": "Imm2", "property": "plasma frequency and Fermi velocity", "method": {"name": "r²SCAN", "program": "The DFT code and BoltzTraP2 26.3.1", "known_error": "In our tests on 28 metals, its plasma frequencies missed the measured ones by 13% in the median and were mostly too high, most of all in the magnets Fe and FeSn, at 1.7 and 2.6 times the measured."}, "notes": ["BoltzTraP2 interpolated the bands from 524 irreducible k-points. The sums over the Fermi surface are at 300 K, without spin–orbit coupling. The plasma frequency is Drude's, unscreened. All electrons are taken to have one mean free path λ, which isn't calculated. Correlations that make electrons heavier are left out."], "values": {"plasma_frequency_eV": 4.15, "rms_fermi_velocity_1e5_m_per_s": 6.24, "resistivity_times_mean_free_path_1e-16_ohm_m2": 19.1, "lowest_plasma_frequency_eV": 3.53, "highest_plasma_frequency_eV": 4.52, "resistivity_times_mean_free_path_along_best_axis_1e-16_ohm_m2": 15.9, "resistivity_times_mean_free_path_along_worst_axis_1e-16_ohm_m2": 25.8}, "structure": {"cell": {"a": 4.32, "b": 8.029, "c": 10.376}, "sites": [["La", "2a", 0, 0, 0], ["Ir", "2b", 0, 0.5, 0.2689], ["Cu", "2b", 0, 0.5, 0.7585], ["In", "2b", 0, 0.5, 0.0115], ["In", "4d", 0, 0.1909, 0.3633], ["In", "4d", 0, 0.1946, 0.6719]], "relaxed_in": "r²SCAN", "starting_structure": "a calculated one from the Open Quantum Materials Database"}, "ground_state": {"method": "r²SCAN", "program": "dft", "energy_above_hull_meV_per_atom": 84, "magnetic_order": "none"}, "notes_on_the_results": {"notes": ["The plasma frequency is 4.52 eV along a, 4.34 along c and 3.53 along b, with a root mean square of 4.15. On their own k-mesh, these sums have 0.38 states per eV and atom at the Fermi level.", "The resistivity times λ is 15.9 × 10⁻¹⁶ Ω m² along a, 18.1 along c and 25.8 along b, with a harmonic mean of 19.1."]}, "run_times": {"this_property": ["r²SCAN single point with band energies (8 atoms, 288 k-points, bands at 78 k-points): 33 s on 4 vCPUs (Intel Xeon).", "r²SCAN single point with band energies, 4 runs (8 atoms, 288 k-points): from 12 s (bands at 200 k-points) to 26 s (bands at 524 k-points) on 16 vCPUs (AMD EPYC), summing to 81 s.", "BoltzTraP2, band interpolation and Boltzmann transport, 3 runs (8 atoms, 5 bands): from 5 s (78 irreducible k-points) to 6 s (524 irreducible k-points) on 4 vCPUs (AMD EPYC), summing to 17 s.", "Together these used 25 vCPU-minutes."]}}